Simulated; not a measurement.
{"formula": "CdGaAsS", "space_group": "R3m", "property": "self-trapping of a carrier as a small polaron", "of": {"carrier": "electron"}, "method": {"name": "r²SCAN supercell at one k-point, searched from several distortions in PBEsol, with the carrier's self-interaction avoided by taking its energy from an orbital of the distorted, neutral cell and its forces from a run with a twentieth of it", "program": "VASP 6.6.1, with our DFT code for the permittivities", "known_error": "In 34 cases in oxides and halides, of which only three were free holes, it agreed with measurement on whether a carrier traps itself."}, "notes": ["A starting distortion around a single atom was calculated for Ga, and for no other element."], "values": {"trapping_energy_eV": 0.0}, "structure": {"cell": {"a": 4.05, "c": 20.212}, "sites": [["Cd", "3a", 0, 0, 0], ["Ga", "3a", 0, 0, 0.4996], ["As", "3a", 0, 0, 0.8709], ["S", "3a", 0, 0, 0.3844]], "relaxed_in": "r²SCAN", "starting_structure": "a calculated one, made by putting other elements into a structure from the Materials Project or the Crystallography Open Database and relaxing it with the learned potential PET-OMat"}, "ground_state": {"method": "r²SCAN", "program": "our DFT code", "energy_above_hull_meV_per_atom": 12, "magnetic_order": "none"}, "notes_on_the_results": {"notes": ["The supercell has 48 atoms, and its images lie 10.8 Å apart. In that cell, at one mean-value k-point, away from Γ, VASP relaxed two starting distortions with PBEsol, in which none bound the electron, and then the likeliest of them with r²SCAN. In r²SCAN, at that k-point, the undistorted cell's lowest empty orbital is 29% on As, 27% on Cd, 24% on S and 20% on Ga, counting only what lies within spheres about the atoms, which would miss much of it if it is s-like.", "No self-trapped electron was found. From the likeliest starting structure it spread too far to count as localised in both functionals, even when the forces that it exerts on the atoms were artificially increased. So the trapping energy is given as 0. A large polaron, wider than the cell, isn't ruled out.", "The remaining notes are on the crystal's structure and ground state.", "At its size, the gap in r²SCAN is typically 20 to 40% too narrow, by our tests, and can be under half the real one."]}, "run_times": {"this_property": ["Our DFT code, r²SCAN single point (4 atoms, 108 k-points): 4 s on 4 vCPUs (AMD EPYC 9R45).", "Our DFT code, r²SCAN DFPT Γ-point phonons, permittivity and Born charges with their ground state (4 atoms, 256 k-points, further k-points of its own for the field's response): 25 s on 16 vCPUs (AMD EPYC)."]}}